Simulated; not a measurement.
{"formula": "Ga5As3Se3", "space_group": "Pmm2", "property": "point defect", "of": {"defect": "Ga vacancy", "site": ["Ga", "1a", 0, 0, 0]}, "method": {"name": "HSE06 supercell at one k-point, with the atoms held where r²SCAN+rVV10 left them after a search in PBEsol, and corrected for its size", "program": "VASP 6.6.1, with our DFT code for the band gap and the permittivities, and pydefect 0.10.1 for the correction"}, "notes": ["Charges from +1 to −3 were calculated, in a supercell of 55 atoms whose images lie 9.7 Å apart. There, at one mean-value k-point, away from Γ, VASP relaxed 21 defect structures with PBEsol, and then, with r²SCAN+rVV10, the best at each charge that the defect held. A relaxation stops, often at its first step in the second functional, once it is predicted to gain under 4 meV more in the first or 8 meV in the second, and that gain is counted. One that runs out of steps may have up to 50 meV left. The size correction (after Kumagai and Oba) uses a static permittivity of 11.1 to 12.8 by axis. Of three sites it is on the one that is lowest at a charge of −3, by 0.15 and 0.91 eV in PBEsol. Its other charges were started only there, and on another site its levels may differ."], "caution": "Some of these results are doubtful; see the notes after them.", "values": {"host_band_gap_eV": 1.47, "stable_charges": null, "transition_levels": [{"charges": "+1/-3", "above_valence_band_eV": null, "below_conduction_band_eV": null}]}, "structure": {"cell": {"a": 3.932, "b": 11.768, "c": 5.62}, "sites": [["Ga", "1a", 0, 0, 0], ["Ga", "2g", 0, 0.3419, 0.0079], ["Ga", "2h", 0.5, 0.1695, 0.5033], ["As", "1c", 0.5, 0, 0.2541], ["As", "2g", 0, 0.1718, 0.7573], ["Se", "1b", 0, 0.5, 0.7553], ["Se", "2h", 0.5, 0.3454, 0.2768]], "relaxed_in": "r²SCAN+rVV10", "starting_structure": "a calculated one, made by putting other elements into a structure from the Materials Project or the Crystallography Open Database and relaxing it with the learned potential PET-OMat"}, "ground_state": {"method": "r²SCAN+rVV10", "program": "our DFT code", "energy_above_hull_meV_per_atom": 7, "magnetic_order": "none"}, "notes_on_the_results": {"notes": ["VASP then ran HSE06 on four of the defect's structures and on the perfect cell, with the atoms held. Those are the states that were stable in r²SCAN or might become so, and the hybrid hasn't tested any other charge. The valence-band top is the perfect cell's highest level, moved by r²SCAN's step from its k-point to the true top, and the gap of 1.5 eV is HSE06's by our DFT code.", "As the Fermi level rises through the gap, the defect's charge seems to go from +1 to −3. (+1/−3) isn't settled: at a charge of −2, no state was found that holds its hole, but with a calculated band mass of 0.79 free-electron masses that would be bound too tightly for a hydrogen-like model. Whatever that state's energy, the charges −1 and −3 cross 0.49 eV above the valence-band top and 0.98 eV below the conduction-band bottom. The charge of +1 may not be stable at all, since the state at a charge of −2 may lie lower.", "Counting from the valence-band top, the study from r²SCAN+rVV10's energies, in the same gap, has (+1/−3) unsettled at 0.39 eV.", "At a charge of −3, its 4 nearest As (at first 2.43 Å away) move about 0.3 Å inwards. At a charge of +1, one As atom nearby moves 2.3 Å, into the empty site, and then has 3 As at 2.47 to 2.50 Å.", "At a charge of +1 at least one starting structure didn't settle, or rearranged the whole cell, and is left out. At a charge of −1 or above, the vacancy's holes can bond the anions around it in many ways. So further starting structures brought those anions together, or moved one towards the empty site. The most promising new structures, if any, were also relaxed in r²SCAN+rVV10, and count where it finds them clearly lower. A still lower one isn't ruled out.", "These further numbers aren't settled. By HSE06's own states, at +1, 0, −1 and −3, (+1/−3) lies 0.53 eV above the valence-band top.", "At a charge of +1 it has in effect become As on Ga's site beside a vacancy of As. No barrier to that change was calculated, so a plain vacancy may persist, with other levels. Only the nearest neighbours are listed, so longer bonds may be left out.", "The remaining notes are on the crystal's structure and ground state.", "At its size, the gap in r²SCAN+rVV10 is typically 20 to 40% too narrow, by our tests, and can be under half the real one."], "on_the_method": {"known_error": "This sort of defect wasn't checked systematically, but donors' levels deeper than 0.1 eV were 0.3 eV from measured ones on average, and anion vacancies' 0.5 eV."}}, "run_times": {"this_property": ["Our DFT code, r²SCAN single point, 2 runs (11 atoms): 19 s (32 k-points) and 36 s (140 k-points) on 4 vCPUs (AMD EPYC).", "Our DFT code, r²SCAN single point with band energies (11 atoms, 100 k-points, bands at 118 k-points): 21 s on 16 vCPUs (AMD EPYC).", "Our DFT code, r²SCAN single point with band energies (11 atoms, 100 k-points, bands at 26 k-points): 25 s on 4 vCPUs (AMD EPYC).", "Our DFT code, HSE06 single point with band energies (11 atoms, 64 k-points, bands at 1 k-point): 3.2 min on 16 vCPUs (Intel Xeon).", "Our DFT code, r²SCAN single point with band energies (11 atoms, 72 k-points, bands at 4 k-points): 24 s on 4 vCPUs (Intel Xeon).", "Our DFT code, r²SCAN DFPT Γ-point phonons, permittivity and Born charges with their ground state (11 atoms, 100 k-points, further k-points of its own for the field's response): 3.0 min on 16 vCPUs (Intel Xeon).", "pydefect, finite-size charge corrections, 25 runs: 1 to 3 s each on 4 vCPUs, summing to 44 s.", "Its runs, timed or not, include those on the perfect crystal, and the semilocal search for the defect's structures."]}}